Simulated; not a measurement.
{"formula": "RuAl5", "space_group": "P-62m", "property": "relaxed structure and formation energy", "method": {"name": "r²SCAN", "program": "dft", "known_error": "On alloys and other crystals with few anions or none in our tests, it missed measured formation enthalpies by 0.05 eV per atom and volumes by 1.5% on average. Its competing phases and elements may have used any of our builds. Put on one zero, their energies agreed within 0.13 meV per atom in nine of ten, but about one magnetic run in fifty ended in another state."}, "notes": ["A learned potential took the relaxation's first steps, and DFT finished it. No distortion of lower symmetry was looked for, except any that an order of spins or orbitals brings, so the crystal may be unstable against one.", "The hull is built from a list of measured and predicted phases of these elements, in the same method. Most of those were relaxed by a learned potential and then loosely by DFT, which in a few left the potential's cell as it was.", "In our tests the cohesive energies of 22 transition metals missed by 0.4 eV per atom on average, and a compound carries its elements' errors in proportion.", "The states at the Fermi level are averaged over about 0.1 eV.", "A label such as Al1 counts that element's sites, in the structure's order.", "The formation energy is relative to hcp Ru and fcc Al."], "structure": {"cell": {"a": 4.748, "c": 4.493}, "sites": [["Ru", "1a", 0, 0, 0], ["Al", "2c", "1/3", "2/3", 0], ["Al", "3g", 0.3186, 0, 0.5]], "relaxed_in": "r²SCAN", "before_relaxation": {"source": "a calculated one from the Alexandria database", "space_group": "P-62m", "cell": {"a": 4.781, "c": 4.54}, "sites": [["Ru", "1a", 0, 0, 0], ["Al", "2c", "1/3", "2/3", 0], ["Al", "3g", 0.3188, 0, 0.5]]}}, "values": {"formation_energy_eV_per_atom": -0.334, "energy_above_hull_meV_per_atom": 69, "cohesive_energy_eV_per_atom": 4.38, "band_gap_eV": 0.0, "states_at_fermi_level_per_eV_per_atom": 0.39, "unenhanced_sommerfeld_coefficient_mJ_per_K2_per_mol_of_atoms": 0.92, "density_g_per_cm3": 4.47, "volume_Å3_per_atom": 14.62, "magnetic_order": "none", "dimensions_of_bonding": 3, "is_polar": false, "nearest_neighbours_Å": {"Al–Al": 2.62, "Ru–Al": 2.71}, "neighbours": {"Ru": "12 Al (6 at 2.71 and 6 at 2.74 Å) [anticuboctahedron]", "Al1": "9 Al (3 at 2.74 and 6 at 2.77 Å) and 3 Ru at 2.74 Å [anticuboctahedron]", "Al2": "10 Al (2 at 2.62, 4 at 2.77 and 4 at 2.80 Å) and 2 Ru at 2.71 Å [anticuboctahedron]"}, "lowest_mixture_of_other_formulas": [{"formula": "RuAl6", "space_group": "Cmcm", "share_of_atoms": 0.742, "formation_energy_eV_per_atom": -0.346, "structure_is_from": "the Materials Project"}, {"formula": "Ru4Al13", "space_group": "C2/m", "share_of_atoms": 0.258, "formation_energy_eV_per_atom": -0.57}], "energy_above_that_mixture_meV_per_atom": 69}, "notes_on_the_results": {"notes": ["Another structure of this formula, one from Alexandria in space group I4/mcm, lies 11 meV per atom below the crystal. That structure has a formation energy of −0.345 eV per atom and 16.5 Å³ per atom, and is listed with 12 atoms in its primitive cell. On its own mesh of k-points, that structure's gap is zero in r²SCAN.", "No lower state came from starting with parallel or opposed spins."]}, "run_times": {"relaxation_and_ground_state": ["The learned potential PET-MAD, first guess at the structure, which DFT may not use (6 atoms): 10 s on 4 vCPUs (Intel Xeon).", "r²SCAN single point, 6 runs: from 4 s (6 atoms, 5×5×5 k-mesh, spin-polarised) to 10 s (12 atoms, 256 k-points, spin-polarised, light settings) on 4 vCPUs, summing to 43 s.", "r²SCAN single point, 2 runs (12 atoms, 256 k-points, spin-polarised, light settings): 5 to 9 s each on 16 vCPUs (Intel Xeon).", "r²SCAN relaxation (6 atoms, 576 k-points, 4 steps): 6 s on 4 vCPUs (Intel Xeon).", "r²SCAN single point with band energies (6 atoms, 9×9×9 k-mesh, bands at 210 k-points): 9 s on 4 vCPUs (AMD EPYC).", "Together these used 8.3 vCPU-minutes."]}}